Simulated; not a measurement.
{"formula": "CaYCuSe3", "space_group": "P2_1/m", "property": "relaxed structure and formation energy", "method": {"name": "r²SCAN", "program": "dft", "known_error": "On compounds other than oxides and halides in our tests, it missed measured formation enthalpies by 0.06 eV per atom and volumes by 1.6% on average. Its competing phases and elements may have used any of our builds. Put on one zero, their energies agreed within 0.13 meV per atom in nine of ten, but about one magnetic run in fifty ended in another state."}, "notes": ["The hull is built from a list of measured and predicted phases of these elements, in the same method. Most of those were relaxed by a learned potential and then loosely by DFT, which in a few left the potential's cell as it was.", "In our tests the cohesive energies of 22 transition metals missed by 0.4 eV per atom on average, and a compound carries its elements' errors in proportion.", "A label such as Se1 counts that element's sites, in the structure's order.", "r²SCAN puts Cu's and Ag's filled d levels too high, so such a compound's gap is typically 0.6 to 1.1 eV too narrow, and can close."], "caution": "Some of these results are doubtful; see the notes after them.", "structure": {"cell": {"a": 8.258, "b": 3.987, "c": 8.954, "beta": 102.49}, "sites": [["Ca", "2e", 0.1858, 0.25, 0.244], ["Y", "2e", 0.6741, 0.25, 0.1715], ["Cu", "2e", 0.0793, 0.25, 0.58], ["Se", "2e", 0.0904, 0.25, 0.8588], ["Se", "2e", 0.5759, 0.25, 0.8382], ["Se", "2e", 0.7695, 0.25, 0.4923]], "relaxed_in": "r²SCAN", "before_relaxation": {"source": "a calculated one from the Open Quantum Materials Database", "space_group": "P2_1/m", "cell": {"a": 7.893, "b": 3.975, "c": 9.507, "beta": 103.65}, "sites": [["Ca", "2e", 0.2209, 0.25, 0.2854], ["Y", "2e", 0.6879, 0.25, 0.1641], ["Cu", "2e", 0.078, 0.25, 0.5854], ["Se", "2e", 0.0589, 0.25, 0.8411], ["Se", "2e", 0.5785, 0.25, 0.8479], ["Se", "2e", 0.7487, 0.25, 0.4715]]}}, "values": {"formation_energy_eV_per_atom": -1.732, "energy_above_hull_meV_per_atom": 6, "cohesive_energy_eV_per_atom": 4.68, "band_gap_eV": 0.82, "gap_is_direct": false, "least_direct_gap_eV": 0.83, "density_g_per_cm3": 4.95, "volume_Å3_per_atom": 23.99, "magnetic_order": "none", "dimensions_of_bonding": 3, "is_polar": false, "nearest_neighbours_Å": {"Cu–Se": 2.48, "Y–Se": 2.81, "Ca–Se": 3.0}, "neighbours": {"Ca": "7 Se at 3.00 to 3.37 Å and 1 Cu at 3.31 Å", "Y": "6 Se at 2.81 to 2.92 Å [YSe₆ octahedron, angles 86 to 94°]", "Cu": "4 Se (1 at 2.48 and 3 at 2.51 Å) and 2 Cu at 2.63 Å [CuSe₄ tetrahedron, angles 97 to 117°]", "Se1": "1 Cu at 2.48 Å, 2 Y at 2.84 Å and 3 Ca (2 at 3.02 and 1 at 3.37 Å)", "Se2": "3 Y (2 at 2.86 and 1 at 2.92 Å) and 2 Ca at 3.00 Å", "Se3": "3 Cu at 2.51 Å, 1 Y at 2.81 Å and 2 Ca at 3.05 Å"}, "shortest_distances_of_other_pairs_Å": {"Y–Cu": 3.33, "Ca–Ca": 3.99, "Y–Y": 3.99}, "lowest_mixture_of_other_formulas": [{"formula": "Y2Se3", "space_group": "Fddd", "share_of_atoms": 0.417, "formation_energy_eV_per_atom": -2.198, "structure_is_from": "the Materials Project"}, {"formula": "CaSe", "space_group": "Fm-3m", "share_of_atoms": 0.333, "formation_energy_eV_per_atom": -2.324, "structure_is_from": "the Materials Project"}, {"formula": "Cu3Se2", "space_group": "P-42_1m", "share_of_atoms": 0.208, "formation_energy_eV_per_atom": -0.191, "structure_is_from": "the Materials Project"}, {"formula": "Cu", "share_of_atoms": 0.042}], "energy_above_that_mixture_meV_per_atom": -1}, "notes_on_the_results": {"notes": ["DFT reaches this structure both by itself and after a learned potential has taken the relaxation's first steps. No distortion of lower symmetry was looked for, except any that an order of spins or orbitals brings, so the crystal may be unstable against one.", "The crystal's relaxation moved far from the starting structure.", "Through its 7 Se, Ca shares faces with 2 Ca, edges with 2 Ca, 4 Y and 3 Cu, and corners with 6 Y and 3 Cu. Through its 6 Se, Y shares edges with 4 Ca, 4 Y and 2 Cu, and corners with 6 Ca and 1 Cu. Through its 4 Se, Cu shares edges with 3 Ca, 2 Y and 2 Cu, and corners with 3 Ca, 1 Y and 2 Cu (Cu–Se–Cu 105°).", "The formation energy is relative to fcc Ca, hcp Y (ferromagnetic in r²SCAN, unlike the real metal; the moments lower that metal by about 40 meV per Y atom), fcc Cu and trigonal Se.", "The crystal lies 6 meV per atom above another structure of this formula, one from OQMD in space group Pnma. That structure has a formation energy of −1.738 eV per atom and 23.3 Å³ per atom, and is listed with 24 atoms in its primitive cell. On its own mesh of k-points, that structure's gap is 1.3 eV in r²SCAN.", "No moments survive from a start with parallel spins.", "The band gap is indirect, from Γ to the zone-boundary point k = (0, 0, 0.5). The least direct gap lies at Γ. Here k is in the reciprocal axes of the conventional cell."]}, "run_times": {"relaxation_and_ground_state": ["The learned potential PET-MAD, first guess at the structure, which DFT may not use (12 atoms): 14 s on 4 vCPUs (Intel Xeon).", "r²SCAN single point, 3 runs (12 atoms): from 21 s (36 k-points, spin-polarised) to 28 s (150 k-points) on 4 vCPUs (AMD EPYC), summing to 71 s.", "r²SCAN single point, 2 runs (12 atoms, 192 k-points): 13 s each on 16 vCPUs (AMD EPYC).", "r²SCAN relaxation (12 atoms, 72 k-points, 6 steps): 16 s on 16 vCPUs (AMD EPYC).", "r²SCAN relaxation, 2 runs (12 atoms, 36 k-points): 14 s (2 steps) and 29 s (7 steps) on 4 vCPUs (AMD EPYC).", "r²SCAN single point with band energies (12 atoms, 80 k-points, bands at 147 k-points): 23 s on 16 vCPUs (AMD EPYC).", "r²SCAN single point with band energies (12 atoms, 80 k-points, bands at 23 k-points): 24 s on 4 vCPUs (AMD EPYC).", "Together these used 27 vCPU-minutes."]}}